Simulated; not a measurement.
{"formula": "InSb", "space_group": "F-43m", "property": "relaxed structure and ground state", "method": {"name": "PBE+D3", "program": "dft", "in_general": "The crystal is relaxed with density functional theory in a plane-wave PAW code, using PBE+D3, with spin. That is PBE, a GGA functional, with the D3(BJ) correction for dispersion forces. DFT starts from a learned potential's guess (PET-MAD or PET-OMat) where that lies near the starting structure, and from the starting structure too where the guess goes far. A few collinear magnetic orders are tried wherever a moment survives, and the relaxation keeps the starting symmetry unless such an order lowers it. All this is at 0 K, for perfectly ordered crystals, without zero-point energy, spin–orbit coupling or a Hubbard U."}, "values": {"volume_Å3_per_atom": 35.03, "density_g_per_cm3": 5.61, "formation_energy_eV_per_atom": -0.044, "band_gap_eV": 0.0, "magnetic_order": "none"}, "structure": {"cell": {"a": 6.544}, "sites": [["In", "4a", 0, 0, 0], ["Sb", "4c", 0.25, 0.25, 0.25]], "relaxed_in": "PBE+D3", "starting_structure": "a measured one from the Crystallography Open Database", "before_relaxation": {"space_group": "F-43m", "cell": {"a": 6.487}, "sites": [["In", "4a", 0, 0, 0], ["Sb", "4c", 0.25, 0.25, 0.25]]}}, "measured": ["Measured at an unlisted temperature: a = 6.478 Å (Wyckoff, Crystal Structures, volume 1, 1963; COD 9008853). The relaxed volume is 3.1% larger.", "The calculation began from the structure of COD 1538815 (Kolm et al., Physical Review 108, 965, 1957)."], "notes_on_the_results": {"notes": ["Relaxed InSb: space group F-43m, 2 atoms in the primitive cell, 35.03 Å³ per atom, 5.61 g/cm³", "Neighbours: In has 4 Sb at 2.83 Å [tetrahedron]. Sb has 4 In at 2.83 Å [tetrahedron].", "Formation energy: −0.044 eV per atom, from fcc In (space group Fm-3m, not its usual form) and rhombohedral Sb (space group R-3m).", "Magnetism: no moments survive from a start with parallel spins.", "Band gap (PBE+D3): none, or under 0.05 eV, as the valence and conduction bands touch or nearly do. The density of states at the Fermi level, averaged over about 0.1 eV, is under 0.02 per eV per atom."]}, "run_times": {"this_calculation": ["PBE+D3 single point, 3 runs (2 atoms): from 1 s (5×5×5 k-mesh, spin-polarised) to 2 s (9×9×9 k-mesh, spin-polarised, light settings) on 4 vCPUs (Intel Xeon), summing to 4 s.", "PBE+D3 relaxation, 3 runs (2 atoms): from 3 s (11×11×11 k-mesh, 2 steps) to 8 s (11×11×11 k-mesh, 4 steps) on 4 vCPUs (Intel Xeon), summing to 18 s.", "PBE+D3 single point with band energies, 3 runs (2 atoms, 9×9×9 k-mesh): from 1 s (bands at 2 k-points) to 6 s (bands at 332 k-points) on 4 vCPUs (Intel Xeon), summing to 10 s.", "s-dftd3, D3 dispersion energies at several volumes (2 atoms): 1 s on 4 vCPUs (AMD EPYC).", "Together these used 2.2 vCPU-minutes."]}}